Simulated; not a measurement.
{"formula": "LaAl2", "space_group": "Fd-3m", "property": "formation and cohesive energy", "units": {"formation energy": "eV per atom", "cohesive energy": "eV per atom"}, "notes": ["These energies are for 0 K, without zero-point motion, and without spin–orbit coupling unless their method names it.", "The starting structure is a calculated one from the Materials Project, with 6 atoms in the primitive cell.", "A method without structure_from relaxed the crystal itself. Its time sums all of its runs on this crystal, with any search of magnetic orders. A method with structure_from starts from that ground state, whose runs its time leaves out, and so does one with relaxed_again_from, which then relaxes the crystal by its own method. Runs on elements and free atoms, which many crystals share, are mostly left out too. Machines differ, so like runs' times can differ severalfold. K-points are counted before symmetry."], "calculated": {"the local density approximation": [{"method": "LDA", "program": "our DFT code", "notes": ["Its PAW files were made for PBE, and in tests two programs' LDA formation energies typically differed by 0.01 eV per atom, and by 0.02 in oxides."], "values": {"formation energy": -0.499}, "vCPU_hours": 0.18, "longest_run": "Our DFT code, LDA single point (12 atoms, 216 k-points, spin-polarised, light settings): 21 s on 4 vCPUs (Intel Xeon)"}], "GGAs": [{"method": "AM05", "program": "VASP 6.6.1", "values": {"formation energy": -0.496}}, {"method": "BLYP", "program": "our DFT code", "values": {"formation energy": -0.5}, "vCPU_hours": 0.15, "longest_run": "Our DFT code, BLYP single point (12 atoms, 108 k-points, spin-polarised, light settings): 19 s on 4 vCPUs (Intel Xeon)"}, {"method": "PBE", "program": "our DFT code", "values": {"formation energy": -0.495}, "vCPU_hours": 0.12, "longest_run": "Our DFT code, PBE single point (12 atoms, 108 k-points, spin-polarised, light settings): 15 s on 4 vCPUs (Intel Xeon)"}, {"method": "PBEsol", "program": "our DFT code", "values": {"formation energy": -0.5}, "vCPU_hours": 0.12, "longest_run": "Our DFT code, PBEsol single point (12 atoms, 108 k-points, spin-polarised, light settings): 12 s on 4 vCPUs (Intel Xeon)"}, {"method": "revPBE", "program": "our DFT code", "values": {"formation energy": -0.493}, "vCPU_hours": 0.12, "longest_run": "Our DFT code, revPBE single point (12 atoms, 108 k-points, spin-polarised, light settings): 16 s on 4 vCPUs (AMD EPYC)"}, {"method": "RPBE", "program": "our DFT code", "values": {"formation energy": -0.491}, "vCPU_hours": 0.12, "longest_run": "Our DFT code, RPBE single point (12 atoms, 108 k-points, spin-polarised, light settings): 12 s on 4 vCPUs (Intel Xeon)"}], "GGAs with dispersion forces": [{"method": "BEEF-vdW", "program": "VASP 6.6.1", "values": {"formation energy": -0.503}}, {"method": "optB86b-vdW", "program": "VASP 6.6.1", "values": {"formation energy": -0.518}}, {"method": "optB88-vdW", "program": "VASP 6.6.1", "values": {"formation energy": -0.524}}, {"method": "PBE+D3", "program": "our DFT code", "values": {"formation energy": -0.502}, "vCPU_hours": 0.1, "longest_run": "Our DFT code, PBE+D3 single point (12 atoms, 108 k-points, spin-polarised, light settings): 11 s on 4 vCPUs (Intel Xeon)"}, {"method": "rev-vdW-DF2", "program": "VASP 6.6.1", "values": {"formation energy": -0.515}}, {"method": "revPBE+D3", "program": "our DFT code", "values": {"formation energy": -0.496}, "vCPU_hours": 0.11, "longest_run": "Our DFT code, revPBE+D3 single point (12 atoms, 256 k-points, spin-polarised, light settings): 16 s on 4 vCPUs (AMD EPYC)"}, {"method": "rVV10", "program": "VASP 6.6.1", "values": {"formation energy": -0.482}}, {"method": "vdW-DF-cx", "program": "VASP 6.6.1", "values": {"formation energy": -0.516}}, {"method": "vdW-DF2", "program": "VASP 6.6.1", "values": {"formation energy": -0.488}}, {"method": "vdW-DF3-opt2", "program": "VASP 6.6.1", "values": {"formation energy": -0.515}}], "meta-GGAs": [{"method": "LAK", "program": "VASP 6.6.1", "values": {"formation energy": -0.513}, "notes_on_the_results": {"notes": ["Its formation energy is from double hcp La (space group P6_3/mmc, antiferromagnetic in LAK, unlike the real metal) and fcc Al (space group Fm-3m)."]}}, {"method": "MS2", "program": "VASP 6.6.1", "values": {"formation energy": -0.531}}, {"method": "revTPSS", "program": "VASP 6.6.1", "notes": ["In our tests this functional took one or more elements, which it isn't run on, to energies that seem too low by over 0.1 eV per atom. A compound could do the same."], "values": {"formation energy": -0.509}}, {"method": "r²SCAN", "program": "our DFT code", "values": {"formation energy": -0.542, "cohesive energy": 4.25}, "vCPU_hours": 0.096, "longest_run": "Our DFT code, r²SCAN single point (12 atoms, 108 k-points, spin-polarised, light settings): 14 s on 4 vCPUs (Intel Xeon)"}, {"method": "r²SCAN", "program": "VASP 6.6.1", "values": {"formation energy": -0.539, "cohesive energy": 4.25}}, {"method": "r²SCAN+D3", "program": "our DFT code", "values": {"formation energy": -0.542}, "vCPU_hours": 0.09, "longest_run": "Our DFT code, r²SCAN+D3 single point (6 atoms, 6×6×6 k-mesh, spin-polarised, light settings): 10 s on 4 vCPUs (Intel Xeon)"}, {"method": "r²SCAN+D4", "program": "our DFT code", "values": {"formation energy": -0.54}, "vCPU_hours": 0.11, "longest_run": "Our DFT code, r²SCAN+D4 single point (12 atoms, 108 k-points, spin-polarised, light settings): 14 s on 4 vCPUs (AMD EPYC)"}, {"method": "r²SCAN+rVV10", "program": "our DFT code", "values": {"formation energy": -0.547, "cohesive energy": 4.45}, "vCPU_hours": 0.14, "longest_run": "Our DFT code, r²SCAN+rVV10 single point (12 atoms, 108 k-points, spin-polarised, light settings): 16 s on 4 vCPUs (Intel Xeon)"}, {"method": "SCAN", "program": "VASP 6.6.1", "values": {"formation energy": -0.535}}], "hybrid functionals": [{"method": "B3LYP", "program": "our DFT code", "values": {"formation energy": -0.578}, "vCPU_hours": 0.38, "longest_run": "Our DFT code, B3LYP relaxation (6 atoms, 5×5×5 k-mesh, 4 steps): 65 s on 16 vCPUs (AMD EPYC)"}, {"method": "HSE06", "program": "our DFT code", "values": {"formation energy": -0.572}, "vCPU_hours": 0.24, "longest_run": "Our DFT code, HSE06 relaxation (6 atoms, 5×5×5 k-mesh, 2 steps): 35 s on 16 vCPUs (AMD EPYC)"}, {"method": "HSE06+D3", "program": "our DFT code", "values": {"formation energy": -0.597}, "vCPU_hours": 0.51, "longest_run": "Our DFT code, HSE06+D3 relaxation (6 atoms, 5×5×5 k-mesh, 5 steps): 83 s on 16 vCPUs (Intel Xeon)"}, {"method": "HSEsol", "program": "our DFT code", "values": {"formation energy": -0.578}, "vCPU_hours": 0.4, "longest_run": "Our DFT code, HSEsol relaxation (6 atoms, 5×5×5 k-mesh, 4 steps): 69 s on 16 vCPUs (AMD EPYC)"}, {"method": "PBE0", "program": "our DFT code", "values": {"formation energy": -0.594}, "vCPU_hours": 0.22, "longest_run": "Our DFT code, PBE0 relaxation (6 atoms, 5×5×5 k-mesh, 2 steps): 30 s on 16 vCPUs (Intel Xeon)"}, {"method": "r²SCAN0", "program": "our DFT code", "values": {"formation energy": -0.612}, "vCPU_hours": 0.33, "longest_run": "Our DFT code, r²SCAN0 relaxation (6 atoms, 5×5×5 k-mesh, 4 steps): 52 s on 16 vCPUs (AMD EPYC)"}, {"method": "r²SCANh", "program": "our DFT code", "values": {"formation energy": -0.571}, "vCPU_hours": 0.35, "longest_run": "Our DFT code, r²SCANh relaxation (6 atoms, 5×5×5 k-mesh, 4 steps): 56 s on 16 vCPUs (AMD EPYC)"}]}, "without_a_value": [{"methods": ["OFR2 in VASP"], "why": "Our set-up doesn't run it."}]}